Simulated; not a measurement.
{"formula": "Cu2InTe3", "space_group": "Imm2", "property": "plasma frequency and Fermi velocity", "method": {"name": "r²SCAN+rVV10", "program": "The DFT code and BoltzTraP2 26.3.1", "known_error": "In our tests on 28 metals, its plasma frequencies missed the measured ones by 13% in the median and were mostly too high, most of all in the magnets Fe and FeSn, at 1.7 and 2.6 times the measured."}, "notes": ["BoltzTraP2 interpolated the bands from 192 irreducible k-points. The sums over the Fermi surface are at 300 K, without spin–orbit coupling. The plasma frequency is Drude's, unscreened. All electrons are taken to have one mean free path λ, which isn't calculated. Correlations that make electrons heavier are left out."], "values": {"plasma_frequency_eV": 3.35, "rms_fermi_velocity_1e5_m_per_s": 5.41, "resistivity_times_mean_free_path_1e-16_ohm_m2": 24.6, "lowest_plasma_frequency_eV": 3.04, "highest_plasma_frequency_eV": 3.61, "resistivity_times_mean_free_path_along_best_axis_1e-16_ohm_m2": 21.5, "resistivity_times_mean_free_path_along_worst_axis_1e-16_ohm_m2": 32.2}, "structure": {"cell": {"a": 4.29, "b": 12.881, "c": 6.042}, "sites": [["Cu", "4d", 0, 0.3297, 0], ["In", "2a", 0, 0, 0.0206], ["Te", "2b", 0, 0.5, 0.2182], ["Te", "4d", 0, 0.1808, 0.2759]], "relaxed_in": "r²SCAN+rVV10", "starting_structure": "a calculated one from the Alexandria database"}, "ground_state": {"method": "r²SCAN+rVV10", "program": "dft", "energy_above_hull_meV_per_atom": 2, "magnetic_order": "none"}, "notes_on_the_results": {"notes": ["The plasma frequency is 3.61 eV along a, 3.39 along c and 3.04 along b, with a root mean square of 3.35. On their own k-mesh, these sums have 0.41 states per eV and atom at the Fermi level.", "The resistivity times λ is 21.5 × 10⁻¹⁶ Ω m² along a, 22.6 along c and 32.2 along b, with a harmonic mean of 24.6."]}, "run_times": {"this_property": ["r²SCAN+rVV10 single point with band energies (6 atoms, 243 k-points, bands at 93 k-points): 22 s on 4 vCPUs (AMD EPYC).", "r²SCAN+rVV10 single point with band energies, 2 runs (6 atoms, 243 k-points): 11 s (bands at 192 k-points) and 15 s (bands at 320 k-points) on 16 vCPUs (AMD EPYC).", "BoltzTraP2, band interpolation and Boltzmann transport, 2 runs (6 atoms, 4 bands): 4 s (93 irreducible k-points) and 5 s (192 irreducible k-points) on 4 vCPUs (AMD EPYC).", "Together these used 9.0 vCPU-minutes."]}}